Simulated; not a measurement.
{"formula": "Sc3Rh2PdSn3", "space_group": "P-62m", "property": "optical response and colour of a metal", "method": {"name": "r²SCAN", "program": "dft", "known_error": "In our tests on 21 metals, its reflectance near 633 nm missed the measured one by 4 percentage points in the median, but by 19 to 28 in copper, TiN and AuAl₂, and in an earlier test by 38 in VN."}, "notes": ["The spectrum is that of independent particles, without local fields or spin–orbit coupling. The free electrons' damping isn't calculated, but taken as 0.1 eV. The transitions between bands are smeared by 0.1 eV, and their lifetimes, which would smooth peaks and dips, are left out.", "A reflectance is a flat surface's at normal incidence, and the colour is that of its mirror reflection in daylight. They and ε are means over polarisations. The film is free-standing and has that mean ε, and the sunlight is AM1.5G. The sphere is far smaller than the wavelength, and a value for a range is a mean over photon energy. The dip is the lowest clear local minimum from 390 to 750 nm, and its place is only rough.", "The lowest plasmon is taken as the first energy at which ε₁ rises through zero with an ε₂ under 2, or under 5 if that zero is sharp. The strongest peak of energy loss can lie far higher. Over 8 eV ε₁ often grazes zero, so the plasmon can be many eV wide, and another zero could have counted. Its energy hasn't been tested against measurement."], "structure": {"cell": {"a": 7.578, "c": 3.407}, "sites": [["Sc", "3f", 0.3927, 0, 0], ["Rh", "2d", "1/3", "2/3", 0.5], ["Pd", "1a", 0, 0, 0], ["Sn", "3g", 0.7186, 0, 0.5]], "relaxed_in": "r²SCAN", "starting_structure": "a calculated one from the Open Quantum Materials Database"}, "values": {"unscreened_plasma_energy_of_free_electrons_eV": 3.05, "least_unscreened_plasma_energy_over_polarisations_eV": 1.83, "polarisation_of_plasmon_and_onset": "along c", "lowest_plasmon_eV": 12.87, "interband_onset_eV": null, "reflectance_percent": {"450 nm": 46, "550 nm": 48, "633 nm": 52, "650 nm": 52}, "permittivity_at_633_nm": {"ε1": 7.7, "ε2": 22}, "dip_in_reflectance": {"wavelength_nm": 440, "reflectance_percent": 45}, "interband_ε2": {"0.5 eV": 23, "0.75 eV": 6.1, "1 eV": 10, "1.25 eV": 29, "1.5 eV": 22, "2 eV": 21, "3 eV": 18, "5 eV": 9.7}, "colour_CIELAB": {"L*": 76, "a*": 1, "b*": 2, "C*": 2}, "sunlight_absorbed_by_an_opaque_piece_percent": 47, "daylight_through_a_10_nm_film_percent": 23, "width_of_hyperbolic_range_eV": 0.41, "absorption_of_a_small_sphere_in_water_um2_per_um3": {"400 to 700 nm": 12, "700 to 1350 nm": 4.4}, "mean_interband_ε2_from_800_to_2500_nm": 17}, "ground_state": {"method": "r²SCAN", "program": "dft", "energy_above_hull_meV_per_atom": 17, "magnetic_order": "none"}, "notes_on_the_results": {"notes": ["The free electrons' plasma energy is 3.05 eV (1.8 across c and 4.6 along c). The plasmon is given for light polarised along c, where the crystal conducts best. That polarisation's ε₁ first rises through zero at 1.10 eV, but with an ε₂ of 17 that is too damped to count as a plasmon. The lowest zero that is sharp, or has little loss, is the plasmon at 12.87 eV.", "Up to 8 eV, the mean ε₂ of the transitions between bands has a local peak of 29 at 1.3 eV. For light polarised along c, the ε₂ of the transitions between bands is already over 1 at 0.3 eV, the lowest energy that is looked at, so no onset is given. A clear window, in which it stays under 1 just above the plasmon, is looked for only where the plasmon lies under 5 eV.", "At 633 nm, by axis, ε is 12 + 25i across c and −1.0 + 14i along c. Depending on the polarisation, it reflects 53% across c and 49% along c, a contrast of 3 points by the unrounded values.", "The absorption of a small sphere of it in water has no strong, clear peak between 0.5 and 5 eV, but rises to 53 μm² per μm³ by 5 eV. The sphere's plasmon needs ε₁ near −3.5 and a small ε₂.", "From 0.56 eV to 0.97 eV the crystal is hyperbolic: ε₁ is negative for one polarisation and positive for another, and in both larger in size than ε₂. The loss matters least at 0.72 eV, where ε is 20 + 3.6i across c and −51 + 20i along c. Its lower end is set by the positive ε₁, and just beyond it ε is 6.8 + 8.0i across c. Its upper end is set by the negative ε₁, and just beyond it ε is −10 + 11i along c."]}, "run_times": {"this_property": ["r²SCAN single point with independent-particle optics (9 atoms, 468 k-points, 144 bands, k·p interpolation between the k-points): 1.9 min on 4 vCPUs (AMD EPYC)."]}}